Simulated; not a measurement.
{"step": "Ir(EtCp)(cod)* + O* → Ir(cyclo[CH2CH2CHCHCH2CHCHCH])(EtCp)* + OH*", "abbreviations": {"EtCp": "ethylcyclopentadienyl, C7H9", "cod": "1,5-cyclooctadiene, C8H12"}, "face": "Ir(100)", "about": "Part of a network of reactions for the thermal atomic layer deposition of Ir on itself. The slab was cut from the crystal at rev-vdW-DF2's lattice (a = 3.859 Å), and is 7.7 Å thick, with its lowest 60% of atoms held. In rev-vdW-DF2 its surface energy is 22% above that of the lowest face that was tried, (111). In rev-vdW-DF2's tests of this slab with Cl, CO and an adatom, a finer k-mesh than the energies' moved an energy of adsorption by up to 0.009 eV (0.5%), a wider cell (where the site was the same) by 0.02 eV (0.9%), and more held layers by 0.06 eV (3.3%), where the percentages are of those energies' mean size. This face is as it was cut. A real clean Ir(100) takes on a denser, nearly hexagonal top layer, which many adsorbates undo, and which wasn't calculated.", "method": "Plane-wave PAW DFT in our DFT code. rev-vdW-DF2 made the structures and vibrations, from starts that learned potentials proposed, and r²SCAN+rVV10, optB88-vdW and RPBE are single points on those structures. optB88-vdW is close kin to rev-vdW-DF2, so their agreement shows little, and RPBE has no dispersion, so it binds large fragments too weakly. A star marks what is adsorbed. Each fragment is alone in its cell on a clean face, where a film that grows is crowded and rough. Energies are electronic, with no zero-point energy unless they say so. The slab is Ir125, with its lowest 75 atoms held, in a cell of 1.86 nm² by 30 Å, with a dipole correction. Its k-mesh is 2×2 shifted for structures and 3×3 shifted for energies, which are extrapolated from a Gaussian smearing of 0.2 eV. Each energy had a search for lower electronic states. rev-vdW-DF2's also tested for a magnet, and the other methods have spin only where it found one. Wavenumbers are with the slab held still, so by the reduced mass the stretch of a bond to one of its atoms is too low, by up to about half where that atom is much the lighter. Reactants and products are each at their lowest found, and apart, from runs that aren't among those timed here. For a metal complex that any cycle doses, a whole silane, H2, O2, O3 and N2O, that is only among the forms in which it lands from the gas. Atoms count as bonded within 1.22 times the sum of their covalent radii plus 0.1 Å, and hollows of different stacking aren't told apart.", "search": "The learned potential PET-MAD began 18 scans and 40 guesses with the bonds half made, and refined the lowest, which it also tried at 24 other places. Another learned potential climbed from 32 copies of the lowest tops. DFT tried 4 of the lowest paths, and a lower one may exist. Moves between sites and conformers are taken to be faster than the step. One calculator jumped between all these structures, which is the likely cause of any warning on its trajectory's energy.", "known_errors": ["Against 15 barriers of small molecules on Ru, Rh, Ir and NiAl, derived from measurements (three are those of functionals that match molecular beams, one of them RPBE), the mean absolute error was 0.41 eV (46% of the mean size) in rev-vdW-DF2, 0.50 (55%) in r²SCAN+rVV10, 0.35 (39%) in optB88-vdW and 0.16 (18%) in RPBE. On average rev-vdW-DF2 put the 7 from the gas 0.56 eV (77%) too low, the 5 splittings on the surface 0.29 eV (31%) too low and the 3 recombinations 0.28 eV (22%) too high. In rev-vdW-DF2, 29 differences between them of over 0.2 eV (0.87 on average) were 58% off, and 86% had the right sign. So rev-vdW-DF2 missed our pass mark (0.2 eV and 25%, with differences under 50% off and 85% right in sign). RPBE met it. Trends between faces are barely tested. No measured case had a halogen, a precursor or a large ligand, or was on Mo or a silicide.", "In all 26 whole reactions that were checked against tabulated enthalpies (of metal halides, carbonyls and RuO₄), all four methods put the way from the gaseous precursor to the film too far uphill, by a mean 1.6 to 1.9 eV a molecule (47% to 57% of the mean size). Their spread doesn't show this error, and how it's shared among the steps is unknown.", "A random 162 steps were searched again on PET-MAD alone, about three times as hard and from another seed. In rev-vdW-DF2 its top was over 0.1 eV lower (about 14% of a typical barrier) in 24, and that much higher in 11. Only 10 of the lower ones were converged saddles that lead to the products, and those were at most 0.5 eV lower.", "As a test of the program alone, VASP made r²SCAN+rVV10 single points on the same structures for 1099 steps of smaller fragments without spin. Its barriers differed from our DFT code's by a mean 0.004 eV (0.6% of their mean size), and by at most 0.03."], "outcome": "The top is a saddle that was converged on DFT's forces, with a negative curvature along its mode. DFT relaxations from its two sides gave the structures before and after it. Those could stop at 0.05 eV/Å, so either may be a shelf and no true minimum.", "top_above_the_reactants_eV": {"r²SCAN+rVV10": 1.02, "optB88-vdW": 1.09, "RPBE": 1.32}, "reaction_energy_eV": {"rev-vdW-DF2": -3.34, "r²SCAN+rVV10": -3.87, "optB88-vdW": -3.1, "RPBE": -1.74, "range": "2.13 eV, 71% of their mean size (0.77 eV without RPBE)", "signs": "agree"}, "rates": {"about": "By transition-state theory, at kT/h over the highest in free energy of the top and the two sides, with no tunnelling, diffusion or count of equivalent paths. Where two fragments meet, a constant is per site, and is to be multiplied by both coverages. The adsorbate's atoms vibrate harmonically on a rigid slab, with imaginary modes and those under 50 cm⁻¹ raised to that, which understates the entropy of what is loosely bound.", "°C": [200, 300, 400], "forward": {"rev-vdW-DF2_zero_point_change_to_the_top_eV": -0.17, "rev-vdW-DF2_prefactor_over_the_top_at_300_°C_per_s": "5.7e+12", "log10_rate_constant_per_s": {"rev-vdW-DF2": [3.2, 4.9, 6.1], "r²SCAN+rVV10": [3.6, 5.2, 6.4], "optB88-vdW": [2.9, 4.6, 5.9], "RPBE": [0.4, 2.6, 4.1], "range": [3.2, 2.6, 2.3], "range_without_RPBE": [0.7, 0.6, 0.5]}}, "backward": {"rev-vdW-DF2_zero_point_change_to_the_top_eV": -0.05, "rev-vdW-DF2_prefactor_over_the_top_at_300_°C_per_s": "1.4e+14", "log10_rate_constant_per_s": {"rev-vdW-DF2": [-32.2, -24.1, -18.4], "r²SCAN+rVV10": [-37.4, -28.4, -22.1], "optB88-vdW": [-30.0, -22.3, -16.9], "RPBE": [-18.0, -12.4, -8.4], "range": [19.4, 16.0, 13.7], "range_without_RPBE": [7.4, 6.1, 5.2]}}}, "in_rev-vdW-DF2": {"apart": {"Ir(EtCp)(cod)*": "C to 1 Ir (×3)", "O*": "O to 2 Ir", "Ir(cyclo[CH2CH2CHCHCH2CHCHCH])(EtCp)*": "Ir to 4 Ir; C to 1 Ir (×8)", "OH*": "O to 2 Ir"}, "along_the_path": {"before": {"eV_against_the_top_on_the_structures_mesh": -0.78, "parting_C25–H26_Å": 1.14, "forming_H26–O38_Å": 2.72, "bonded": "C to 1 Ir; O to 2 Ir"}, "top": {"eV_against_the_top_on_the_structures_mesh": 0.0, "parting_C25–H26_Å": 1.36, "forming_H26–O38_Å": 1.35, "bonded": "C to 1 Ir (×2); O to 2 Ir"}, "after": {"eV_against_the_top_on_the_structures_mesh": -1.18, "parting_C25–H26_Å": 2.78, "forming_H26–O38_Å": 0.98, "bonded": "C to 1 Ir (×2); O to 2 Ir"}}, "at_the_top": {"bonds_to_the_slab_Å": {"C25–Ir(s)": [2.36], "C28–Ir(s)": [2.15], "O38–Ir(s)": [2.0, 2.01]}, "own_bonds_Å": {"C2–C6": 1.53, "Ir1–C9": 2.27, "C6–C9": 1.5, "Ir1–C10": 2.2, "C9–C10": 1.43, "Ir1–C12": 2.21, "C10–C12": 1.45, "Ir1–C14": 2.28, "C12–C14": 1.43, "Ir1–C16": 2.26, "C9–C16": 1.45, "C14–C16": 1.43, "Ir1–C18": 2.16, "Ir1–C20": 2.15, "C18–C20": 1.43, "C20–C22": 1.52, "C22–C25": 1.55, "C25–H26": 1.36, "Ir1–C28": 2.26, "C25–C28": 1.51, "Ir1–H29": 1.86, "C28–H29": 1.22, "Ir1–C30": 2.12, "C28–C30": 1.47, "C30–C32": 1.51, "C18–C35": 1.53, "C32–C35": 1.53}, "bader_charge_e": -0.22, "bader_charges_e": {"Ir1": 0.59, "C2": 0.02, "C6": 0.07, "C9": -0.06, "C10": -0.11, "C12": -0.1, "C14": -0.07, "C16": -0.11, "C18": -0.09, "C20": -0.08, "C22": 0.06, "C25": -0.24, "C28": -0.21, "C30": -0.09, "C32": 0.05, "C35": 0.05, "O38": -0.88}, "work_function_eV": {"clean": 5.81, "with_it": 4.2}, "d_band_centre_of_the_bonded_atoms_when_clean_eV": -2.03, "largest_move_of_a_slab_atom_Å": 0.13, "wavenumbers_cm-1": "1487i 17 29 37 49 55 74 84 120 126 145 162 191 203 214 229 260 286 292 308 324 370 384 395 405 417 435 484 509 518 554 568 581 589 635 652 685 725 761 776 809 816 821 835 839 851 869 874 888 902 910 945 957 959 980 987 995 999 1028 1035 1039 1049 1051 1079 1104 1141 1164 1175 1193 1197 1207 1210 1222 1247 1249 1274 1279 1299 1306 1316 1331 1333 1342 1352 1363 1380 1412 1419 1421 1430 1439 1441 1453 1459 2017 2807 2881 2910 2917 2932 2946 2956 2964 2972 2985 2991 3002 3008 3017 3033 3034 3124 3139 3152", "structure_Å": "Ir1 0.00 0.00 4.07; C2 -1.94 4.29 3.88; H3 -2.77 3.95 3.25; H4 -1.62 5.27 3.51; H5 -2.31 4.41 4.91; C6 -0.77 3.30 3.82; H7 -0.41 3.23 2.78; H8 0.08 3.66 4.43; C9 -1.16 1.93 4.30; C10 -0.90 1.33 5.57; H11 -0.32 1.78 6.37; C12 -1.57 0.04 5.64; H13 -1.57 -0.63 6.49; C14 -2.25 -0.15 4.40; H15 -2.83 -1.02 4.11; C16 -1.97 0.98 3.57; H17 -2.32 1.11 2.54; C18 1.56 -0.98 5.21; H19 1.26 -0.96 6.26; C20 2.06 0.25 4.66; H21 2.14 1.11 5.34; C22 3.06 0.26 3.53; H23 3.33 1.30 3.30; H24 3.99 -0.24 3.85; C25 2.52 -0.46 2.27; H26 2.47 0.72 1.57; H27 3.03 -1.44 2.14; C28 1.02 -0.70 2.18; H29 0.45 0.37 2.31; C30 0.31 -1.76 2.92; H31 -0.63 -2.07 2.46; C32 1.04 -2.88 3.63; H33 1.54 -3.55 2.90; H34 0.27 -3.49 4.13; C35 2.02 -2.33 4.67; H36 3.03 -2.23 4.24; H37 2.12 -3.04 5.51; O38 2.06 2.00 1.44; Ir(s) 3.41 -0.53 0.08; Ir(s) 0.61 -0.58 0.07; Ir(s) 0.59 2.20 0.09; Ir(s) 3.50 2.25 0.06"}}, "notes": ["Ir(EtCp)(cod)* is taken as it lands from the gas, with no full bond from its Ir to the slab. A form with one may be much lower, and may be the one in which it lands on another face.", "Whatever has over nine atoms other than H is in a wider cell than the rest. Each energy is taken against its own cell's clean slab."], "doubts": ["Some of these results are doubtful; see the notes after them."], "notes_on_the_results": {"doubts": ["Ir(cyclo[CH2CH2CHCHCH2CHCHCH])(EtCp)* has a ring that lies on the slab, and holds its Ir by only one carbon, so it's well on the way to splitting."]}, "run_times": ["a search for a fragment's poses with the learned potential PET-MAD (162 atoms): 2,033 s on 16 vCPUs (AMD EPYC).", "a search for a step's saddles with the learned potential PET-MAD (163 atoms): 2,499 s on 16 vCPUs (AMD EPYC).", "rev-vdW-DF2 search for a saddle and its ends in our DFT code, with the learned potential PET-MAD choosing the steps, 2 runs (163 atoms): 2,148 to 5,523 s each on 16 vCPUs (AMD EPYC, Intel Xeon).", "rev-vdW-DF2 relaxation of a slab in our DFT code (125 atoms): 186 s on 16 vCPUs (Intel Xeon).", "a run of our DFT code that needed more memory, 2 runs (125 to 163 atoms): 231 to 358 s each on 16 vCPUs (AMD EPYC).", "rev-vdW-DF2 single point on a slab in our DFT code, with a search for lower electronic states, 2 runs (125 to 163 atoms): 570 to 959 s each on 32 vCPUs (AMD EPYC).", "r²SCAN+rVV10 single point on a slab in our DFT code, with a search for lower electronic states, 2 runs (125 to 163 atoms): 672 to 1,051 s each on 16 vCPUs (AMD EPYC, Intel Xeon).", "optB88-vdW single point on a slab in our DFT code, with a search for lower electronic states, 2 runs (125 to 163 atoms): 213 to 235 s each on 16 vCPUs (AMD EPYC).", "RPBE single point on a slab in our DFT code, with a search for lower electronic states, 2 runs (125 to 163 atoms): 152 to 461 s each on 16 vCPUs (AMD EPYC, Intel Xeon).", "rev-vdW-DF2 single point on a slab in our DFT code, with a search for lower electronic states (125 atoms): 294 s on 16 vCPUs (Intel Xeon).", "searches for saddles and their ends with a learned potential, and not DFT (163 atoms): 21 s on one shared H100.", "rev-vdW-DF2 force constants of an adsorbate by finite differences in our DFT code, 7 runs (163 atoms): 1,747 to 4,580 s each on 16 vCPUs (AMD EPYC, Intel Xeon)."]}